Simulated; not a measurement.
{"formula": "C4H8Li2O8", "space_group": "P-1", "property": "point defect", "of": {"defect": "C vacancy", "site": ["C", "2i", 0.3807, 0.8447, 0.1669]}, "method": {"name": "r²SCAN+rVV10 supercell at one k-point, searched from several starting structures in PBEsol, corrected for its size, and set against HSE06's band edges", "program": "VASP 6.6.1, with our DFT code for the band edges and the permittivity, and pydefect 0.10.1 for the correction"}, "notes": ["The remaining notes are on the crystal's structure and ground state.", "The gap in r²SCAN+rVV10 is typically 20 to 30% too narrow, by our tests."], "caution": "Some of these results are doubtful; see the notes after them.", "structure": {"cell": {"a": 6.07, "b": 7.18, "c": 8.918, "alpha": 103.93, "beta": 91.16, "gamma": 100.55}, "sites": [["Li", "2i", 0.1472, 0.3957, 0.395], ["Li", "2i", 0.1608, 0.0025, 0.7727], ["H", "2i", 0.0984, 0.2337, 0.1085], ["H", "2i", 0.1371, 0.7062, 0.8523], ["H", "2i", 0.1344, 0.5829, 0.1282], ["H", "2i", 0.2226, 0.1633, 0.5191], ["H", "2i", 0.2565, 0.9187, 0.1267], ["H", "2i", 0.4497, 0.3071, 0.5526], ["H", "2i", 0.4684, 0.4872, 0.1985], ["H", "2i", 0.4582, 0.0728, 0.3495], ["C", "2i", 0.1028, 0.7469, 0.3566], ["C", "2i", 0.2496, 0.6754, 0.2253], ["C", "2i", 0.3807, 0.8447, 0.1669], ["C", "2i", 0.4948, 0.2369, 0.9741], ["O", "2i", 0.0096, 0.1282, 0.6586], ["O", "2i", 0.0128, 0.7554, 0.812], ["O", "2i", 0.1002, 0.6702, 0.4693], ["O", "2i", 0.2851, 0.1837, 0.9679], ["O", "2i", 0.3381, 0.2349, 0.4668], ["O", "2i", 0.3872, 0.5641, 0.2811], ["O", "2i", 0.3858, 0.6446, 0.9132], ["O", "2i", 0.4654, 0.0236, 0.7185]], "relaxed_in": "r²SCAN+rVV10", "starting_structure": "a measured one from the Crystallography Open Database"}, "values": {"host_band_gap_eV": 6.45, "stable_charges": [2, 0, -1, -2], "further_charges_may_be_stable": true, "transition_levels": [{"charges": "+2/0", "above_valence_band_eV": 1.66, "below_conduction_band_eV": 4.78}, {"charges": "0/-1", "above_valence_band_eV": 4.97, "below_conduction_band_eV": 1.48}, {"charges": "-1/-2", "above_valence_band_eV": 5.08, "below_conduction_band_eV": 1.37}], "formation_energy_with_fermi_level_at_valence_band_top_eV": {"+2": -2.9, "0": 0.42, "-1": 5.39, "-2": 10.47}, "formation_energy_with_fermi_level_in_mid_gap_eV": 0.42, "growth_for_these_energies": {"chemical_potentials_from_elements_at_0_K_eV": {"C": 0.0}, "in_equilibrium_with": ["the phases into which the crystal would decompose, in its place", "elemental C", "solid H₂O from the Materials Project", "solid Li₂CO₃ from the Materials Project", "solid LiHCO₃ (structure by analogy)"]}, "unpaired_electrons": {"+2": 0, "0": 0, "-1": 1, "-2": 0}, "capture_of_a_carrier": {"charge_before": -1, "captures": "hole", "zero_phonon_line_eV": 4.97, "relaxation_energy_eV": 3.18, "mean_phonon_energy_meV": null, "huang_rhys_factor": null, "classical_barrier_to_nonradiative_capture_eV": null, "emission_peak_if_radiative_eV": 1.79, "emission_width_at_300_K_eV": 1.26}}, "ground_state": {"method": "r²SCAN+rVV10", "program": "our DFT code", "energy_above_hull_meV_per_atom": 91, "magnetic_order": "none"}, "notes_on_the_results": {"notes": ["Charges from +2 to −2 were calculated, in a supercell of 88 atoms whose images lie 8.5 Å apart. There, at one mean-value k-point, away from Γ, VASP relaxed eleven defect structures with PBEsol, and then, with r²SCAN+rVV10, the best at each charge that the defect held. A relaxation stops, often at its first step in the second functional, once it is predicted to gain under 4 meV more in the first or 8 meV in the second, and that gain is counted. One that runs out of steps may have up to 50 meV left. The size correction (after Kumagai and Oba) uses a static permittivity of 3.9 to 4.7 by axis. Of three sites it is on the one that is lowest at a charge of 0, by 0.22 and 3.20 eV in PBEsol. Its other charges were started only there, and on another site its levels may differ. Of the four sites that C has, only three were calculated.", "Aligned by the mean electrostatic potential, HSE06's valence-band top lies 0.78 eV below r²SCAN+rVV10's, and its conduction-band bottom 0.55 eV above r²SCAN+rVV10's, whose gap is 5.12 eV with the supercell's settings. Unless it is said below, a deep level stays put while those edges move, so its depth changes by that edge's shift.", "The level (+2/0) takes more than one electron at once (negative U), and there the charge +1 lies 1.01 eV higher.", "At a charge of 0, one H atom nearby moves 1.3 Å, and then has 1 C at 1.11 Å, while one other H atom moves 0.9 Å towards the site, and 4 atoms have between them formed 1 C–H bond of 1.11 Å and 1 C–O bond of 1.42 Å. At a charge of −1, with one unpaired electron and 54% of the atoms' spin on one C, one H atom nearby moves 1.4 Å towards the site, and then has 1 O at 0.99 Å, while 2 other H atoms move 0.9 to 1.3 Å, and 6 atoms have between them formed 2 H–O bonds of 0.99 to 1.09 Å and 1 C–H bond of 1.10 Å. At a charge of +2, its nearest H (at first 1.10 Å away) moves about 0.15 Å inwards, and 7 atoms have between them formed 3 H–O bonds of 0.98 to 1.19 Å and 1 C–O bond of 1.46 Å. At a charge of −2, one H atom nearby moves 1.3 Å towards the site, and then has 1 O at 0.99 Å, while one other H atom moves 1.2 Å, and 8 atoms have between them formed 3 H–O bonds of 0.99 to 1.20 Å and 1 C–H bond of 1.10 Å.", "By these energies the crystal can't form from H₂ and O₂ at 1000 K and 1 bar (−0.71 eV for H and −1.10 eV for O), so, of the growths that its competing phases allow, the one that needs the least of those gases is taken, whether or not it is the best. These energies put the crystal 91 meV per atom above its competing phases of other formulas, so it is taken as level with them, which narrows the chemical potentials' range or fixes them.", "At a charge of −1 the defect can capture a hole from the valence-band top, which frees 4.97 eV. The atoms then rearrange, by 6.0 amu^½ Å in mass-weighted distance, and give 3.18 eV to phonons, so the emission peaks at 1.79 eV. Of that relaxation, 0.36 eV is the correction for the cell's size, mostly for the ions' polarisation beyond it. The motion and its forces are only those within the cell. An atom moves by 1.5 Å or more, so that distance is too long if a like site lies nearer. By the forces that set off that motion, the phonons' mean energy is 83 meV, and so the Huang–Rhys factor is 39. That makes the band 1.21 eV wide at half its height in the cold, and 1.26 eV at 300 K. The two states' parabolas cross 0.25 eV up, which is the classical barrier to capture without light. Any error in HSE06's gap passes into these energies. One pair of parabolas doesn't describe so long a move, so the phonons' energy, the Huang–Rhys factor and the barrier can't be trusted. The hole is taken from its band's edge, though by this method it first traps itself in this crystal, by 1.21 eV, which would lower the zero-phonon line by as much. In our tests in GaN, this method's emission peaks were 0.15 to 0.9 eV too low.", "A separate search, for the crystal's doping limits, found this defect lower, with a formation energy at the valence-band top of 5.09 eV at a charge of −1 and 10.01 eV at −2, though perhaps on another site. So a stable charge or a level may be missing or wrong here.", "With the Fermi level at the valence-band top, the formation energy is −0.23 eV at a charge of +1. By these runs that charge is never stable.", "With the Fermi level less than 1.45 eV above the valence-band top, or less than 1.21 eV below the conduction-band bottom, its energy is below zero, so it would form until it had pushed the Fermi level back. No growth is in equilibrium with so unstable a crystal. Its own atoms' chemical potentials are on average 0.09 eV higher than those that are used, and one element's may be many times that, which would shift the formation energies, but not the levels.", "The size correction reaches 1.6 eV, so the energy at a charge of −2 is less sure. By this method, the last electron at a charge of −2 is bound hardly more deeply, if at all, than one that traps itself in the perfect crystal, which gains 1.24 eV with its self-interaction avoided. So it may belong or pass to the host, and that charge may not be stable. The charge −1 is stable by only 0.05 eV, which is within this method's error, so it may not be stable at all. Only the nearest neighbours are listed, so longer bonds may be left out. HSE06 often makes so wide a gap too narrow, by a few tenths of an eV or, in the widest, by over 2 eV, so levels may lie further from one edge or both than is given, and one just inside the true gap may be missed. The edges' error also passes into the formation energies of charged states, and of those with a shallow or localised carrier."], "on_the_method": {"known_error": "This sort of defect wasn't checked systematically, but donors' levels deeper than 0.1 eV were 0.4 eV from measured ones on average, and anion vacancies' 0.6 eV; formation energies were 0.5 eV off for Schottky and Frenkel pairs, nearly all in halides, and a like calculation of neutral oxygen vacancies was 0.8 eV off."}}, "run_times": {"this_property": ["Our DFT code, r²SCAN single point, 2 runs (44 atoms): 9 s (36 k-points) and 15 s (120 k-points) on 16 vCPUs (AMD EPYC).", "Our DFT code, r²SCAN single point with band energies, 3 runs (44 atoms, 36 k-points): from 9 s (bands at 15 k-points) to 19 s (bands at 103 k-points) on 16 vCPUs (AMD EPYC), summing to 41 s.", "Our DFT code, HSE06 single point with band energies (44 atoms, 18 k-points, bands at 4 k-points): 2.2 min on 16 vCPUs (Intel Xeon).", "Our DFT code, r²SCAN single point with band energies (44 atoms, 60 k-points, bands at 4 k-points): 13 s on 16 vCPUs (Intel Xeon).", "Our DFT code, r²SCAN DFPT Γ-point phonons, permittivity and Born charges with their ground state (44 atoms, 36 k-points, further k-points of its own for the field's response): 2.7 min on 16 vCPUs (Intel Xeon).", "pydefect, finite-size charge corrections, 15 runs: 2 to 3 s each on 4 vCPUs, summing to 33 s.", "Its runs, timed or not, include those on the perfect crystal, and any on an element, but not those behind its hull of competing phases."]}}